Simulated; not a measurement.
{"formula": "Ca2(SO3)2·H2O", "space_group": "Pbcn", "property": "infrared spectrum", "method": {"name": "r²SCAN, from the harmonic vibrations at Γ and the Born charges", "program": "dft", "known_error": "In our tests of r²SCAN on 200 measured infrared and Raman lines of 41 crystals, half of the frequencies were within 1.6% and nine in ten within 7%, soft ones worst, but no intensity was compared with a measurement."}, "notes": ["By symmetry, the optical modes are 19Ag + 20B1g + 19B2g + 20B3g, seen in Raman spectra alone; 19B1u + 18B2u + 19B3u, seen in infrared spectra alone; and 19Au, seen in neither.", "Only a few kinds of bond are examined in naming a mode's motion, so it may also stretch others.", "The lines are at their harmonic, transverse frequencies. Stability away from Γ wasn't calculated. Intensities are areas, averaged over directions and for a mole of the formula as it's written. A relative one has the largest as 100, and is null where symmetry forbids the line. Brackets give the direction of the field that is absorbed. Only the main shares of the kinetic energy are given.", "Harmonic stretches of bonds to H lie several per cent above the real ones.", "The remaining notes are on the crystal's structure and ground state.", "The gap in r²SCAN is typically 20 to 30% too narrow, by our tests."], "caution": "Some of these results are doubtful; see the notes after them.", "structure": {"cell": {"a": 10.741, "b": 6.376, "c": 9.866}, "sites": [["Ca", "8d", 0.1442, 0.0204, 0.1295], ["H", "8d", 0.0463, 0.3576, 0.309], ["S", "8d", 0.1302, 0.3347, 0.8818], ["O", "4c", 0, 0.2612, 0.25], ["O", "8d", 0.0506, 0.1377, 0.9022], ["O", "8d", 0.2105, 0.283, 0.7587], ["O", "8d", 0.2164, 0.327, 0.0043]], "relaxed_in": "r²SCAN", "starting_structure": "a measured one from the Crystallography Open Database"}, "values": {"infrared_active_lines": 56, "strongest_line_cm-1": 3417, "its_intensity_km_per_mol": 1431, "total_intensity_km_per_mol": 8966, "highest_polar_longitudinal_frequency_cm-1": 3441, "lines": [{"frequency_cm-1": 48, "symmetry": "B3g", "relative_intensity": null, "raman_active": true, "kinetic_energy": "O 72%, S 16%", "motion": "turns SO₃ groups"}, {"frequency_cm-1": 59, "symmetry": "B1u (∥ c)", "relative_intensity": 1, "raman_active": false, "kinetic_energy": "O 71%, Ca 22%", "motion": "turns SO₃ groups"}, {"frequency_cm-1": 68, "symmetry": "Ag", "relative_intensity": null, "raman_active": true, "kinetic_energy": "Ca 41%, O 37%, S 22%"}, {"frequency_cm-1": 73, "symmetry": "B1u (∥ c)", "relative_intensity": 0, "raman_active": false, "kinetic_energy": "O 79%", "motion": "turns SO₃ groups"}, {"frequency_cm-1": 76, "symmetry": "B3g", "relative_intensity": null, "raman_active": true, "kinetic_energy": "O 63%, S 28%", "motion": "shifts SO₃ groups"}, {"frequency_cm-1": 77, "symmetry": "B1g", "relative_intensity": null, "raman_active": true, "kinetic_energy": "O 74%, S 16%"}, {"frequency_cm-1": 82, "symmetry": "B2g", "relative_intensity": null, "raman_active": true, "kinetic_energy": "O 66%, Ca 21%"}, {"frequency_cm-1": 86, "symmetry": "B3u (∥ a)", "relative_intensity": 0, "raman_active": false, "kinetic_energy": "O 76%, Ca 17%", "motion": "turns SO₃ groups"}, {"frequency_cm-1": 88, "symmetry": "Ag", "relative_intensity": null, "raman_active": true, "kinetic_energy": "O 81%"}, {"frequency_cm-1": 92, "symmetry": "Au", "relative_intensity": null, "raman_active": false, "kinetic_energy": "O 50%, Ca 32%, S 19%"}, {"frequency_cm-1": 94, "symmetry": "B2u (∥ b)", "relative_intensity": 0, "raman_active": false, "kinetic_energy": "O 61%, S 30%"}, {"frequency_cm-1": 98, "symmetry": "Ag", "relative_intensity": null, "raman_active": true, "kinetic_energy": "O 68%, S 25%", "motion": "shifts SO₃ groups"}, {"frequency_cm-1": 102, "symmetry": "B1g", "relative_intensity": null, "raman_active": true, "kinetic_energy": "O 51%, S 28%, Ca 18%"}, {"frequency_cm-1": 104, "symmetry": "Au", "relative_intensity": null, "raman_active": false, "kinetic_energy": "O 65%, S 18%, Ca 16%"}, {"frequency_cm-1": 109, "symmetry": "B2u (∥ b)", "relative_intensity": 0, "raman_active": false, "kinetic_energy": "O 84%", "motion": "turns SO₃ groups"}, {"frequency_cm-1": 109, "symmetry": "B2g", "relative_intensity": null, "raman_active": true, "kinetic_energy": "O 91%", "motion": "turns SO₃ groups"}, {"frequency_cm-1": 116, "symmetry": "B3g", "relative_intensity": null, "raman_active": true, "kinetic_energy": "O 67%, Ca 22%"}, {"frequency_cm-1": 117, "symmetry": "B1u (∥ c)", "relative_intensity": 0, "raman_active": false, "kinetic_energy": "O 62%, S 37%", "motion": "shifts SO₃ groups"}, {"frequency_cm-1": 124, "symmetry": "Ag", "relative_intensity": null, "raman_active": true, "kinetic_energy": "O 67%, S 29%", "motion": "turns SO₃ groups"}, {"frequency_cm-1": 124, "symmetry": "B2u (∥ b)", "relative_intensity": 0, "raman_active": false, "kinetic_energy": "O 81%"}, {"frequency_cm-1": 125, "symmetry": "B3u (∥ a)", "relative_intensity": 0, "raman_active": false, "kinetic_energy": "O 87%"}, {"frequency_cm-1": 127, "symmetry": "Au", "relative_intensity": null, "raman_active": false, "kinetic_energy": "O 63%, S 21%, Ca 15%"}, {"frequency_cm-1": 130, "symmetry": "B1g", "relative_intensity": null, "raman_active": true, "kinetic_energy": "O 72%, Ca 19%"}, {"frequency_cm-1": 138, "symmetry": "B1g", "relative_intensity": null, "raman_active": true, "kinetic_energy": "O 54%, Ca 24%, S 21%", "motion": "shifts SO₃ groups"}, {"frequency_cm-1": 143, "symmetry": "B3g", "relative_intensity": null, "raman_active": true, "kinetic_energy": "O 66%, Ca 29%"}, {"frequency_cm-1": 143, "symmetry": "Au", "relative_intensity": null, "raman_active": false, "kinetic_energy": "O 67%, S 29%"}, {"frequency_cm-1": 143, "symmetry": "B3u (∥ a)", "relative_intensity": 0, "raman_active": false, "kinetic_energy": "O 60%, S 24%, Ca 16%"}, {"frequency_cm-1": 144, "symmetry": "B2g", "relative_intensity": null, "raman_active": true, "kinetic_energy": "O 50%, S 37%", "motion": "shifts SO₃ groups"}, {"frequency_cm-1": 149, "symmetry": "Ag", "relative_intensity": null, "raman_active": true, "kinetic_energy": "O 48%, Ca 32%, S 19%"}, {"frequency_cm-1": 151, "symmetry": "B1u (∥ c)", "relative_intensity": 2, "raman_active": false, "kinetic_energy": "O 68%, S 26%"}, {"frequency_cm-1": 152, "symmetry": "B3u (∥ a)", "relative_intensity": 0, "raman_active": false, "kinetic_energy": "O 50%, Ca 33%"}, {"frequency_cm-1": 161, "symmetry": "B1g", "relative_intensity": null, "raman_active": true, "kinetic_energy": "O 57%, S 27%"}, {"frequency_cm-1": 165, "symmetry": "B2g", "relative_intensity": null, "raman_active": true, "kinetic_energy": "Ca 62%, O 25%"}, {"frequency_cm-1": 170, "symmetry": "Au", "relative_intensity": null, "raman_active": false, "kinetic_energy": "O 47%, Ca 30%, S 21%"}, {"frequency_cm-1": 173, "symmetry": "B3u (∥ a)", "relative_intensity": 2, "raman_active": false, "kinetic_energy": "O 45%, Ca 34%, S 19%"}, {"frequency_cm-1": 175, "symmetry": "B3g", "relative_intensity": null, "raman_active": true, "kinetic_energy": "O 55%, S 29%, Ca 16%"}, {"frequency_cm-1": 178, "symmetry": "Ag", "relative_intensity": null, "raman_active": true, "kinetic_energy": "O 55%, Ca 36%"}, {"frequency_cm-1": 179, "symmetry": "B2g", "relative_intensity": null, "raman_active": true, "kinetic_energy": "O 58%, Ca 30%"}, {"frequency_cm-1": 184, "symmetry": "B1u (∥ c)", "relative_intensity": 6, "raman_active": false, "kinetic_energy": "O 75%, Ca 19%"}, {"frequency_cm-1": 186, "symmetry": "B3g", "relative_intensity": null, "raman_active": true, "kinetic_energy": "O 82%", "motion": "shifts H₂O groups"}, {"frequency_cm-1": 187, "symmetry": "B2u (∥ b)", "relative_intensity": 4, "raman_active": false, "kinetic_energy": "O 58%, Ca 31%"}, {"frequency_cm-1": 191, "symmetry": "B3u (∥ a)", "relative_intensity": 1, "raman_active": false, "kinetic_energy": "O 56%, Ca 37%"}, {"frequency_cm-1": 193, "symmetry": "B1u (∥ c)", "relative_intensity": 3, "raman_active": false, "kinetic_energy": "O 64%, Ca 23%"}, {"frequency_cm-1": 194, "symmetry": "B1g", "relative_intensity": null, "raman_active": true, "kinetic_energy": "O 78%", "motion": "shifts H₂O groups"}, {"frequency_cm-1": 203, "symmetry": "B2u (∥ b)", "relative_intensity": 4, "raman_active": false, "kinetic_energy": "Ca 49%, O 35%, S 16%"}, {"frequency_cm-1": 203, "symmetry": "B1g", "relative_intensity": null, "raman_active": true, "kinetic_energy": "O 69%, Ca 19%"}, {"frequency_cm-1": 206, "symmetry": "B1u (∥ c)", "relative_intensity": 0, "raman_active": false, "kinetic_energy": "O 61%, Ca 31%"}, {"frequency_cm-1": 207, "symmetry": "B3g", "relative_intensity": null, "raman_active": true, "kinetic_energy": "O 81%"}, {"frequency_cm-1": 207, "symmetry": "Au", "relative_intensity": null, "raman_active": false, "kinetic_energy": "Ca 49%, O 41%"}, {"frequency_cm-1": 212, "symmetry": "B3u (∥ a)", "relative_intensity": 0, "raman_active": false, "kinetic_energy": "O 72%, Ca 17%"}, {"frequency_cm-1": 213, "symmetry": "B2g", "relative_intensity": null, "raman_active": true, "kinetic_energy": "O 61%, S 25%", "motion": "shifts SO₃ groups"}, {"frequency_cm-1": 217, "symmetry": "B3g", "relative_intensity": null, "raman_active": true, "kinetic_energy": "O 53%, Ca 28%, S 16%"}, {"frequency_cm-1": 220, "symmetry": "B1g", "relative_intensity": null, "raman_active": true, "kinetic_energy": "Ca 70%, O 27%"}, {"frequency_cm-1": 221, "symmetry": "B2u (∥ b)", "relative_intensity": 2, "raman_active": false, "kinetic_energy": "O 53%, Ca 31%, S 16%"}, {"frequency_cm-1": 222, "symmetry": "Ag", "relative_intensity": null, "raman_active": true, "kinetic_energy": "Ca 45%, O 43%"}, {"frequency_cm-1": 223, "symmetry": "Au", "relative_intensity": null, "raman_active": false, "kinetic_energy": "O 60%, Ca 32%"}, {"frequency_cm-1": 229, "symmetry": "B1u (∥ c)", "relative_intensity": 30, "raman_active": false, "kinetic_energy": "Ca 50%, O 38%"}, {"frequency_cm-1": 230, "symmetry": "B1g", "relative_intensity": null, "raman_active": true, "kinetic_energy": "O 77%, Ca 16%", "motion": "turns SO₃ groups"}, {"frequency_cm-1": 233, "symmetry": "B3g", "relative_intensity": null, "raman_active": true, "kinetic_energy": "O 42%, Ca 39%, S 18%"}, {"frequency_cm-1": 240, "symmetry": "B3u (∥ a)", "relative_intensity": 0, "raman_active": false, "kinetic_energy": "O 71%"}, {"frequency_cm-1": 240, "symmetry": "B2g", "relative_intensity": null, "raman_active": true, "kinetic_energy": "Ca 71%, O 27%"}, {"frequency_cm-1": 240, "symmetry": "Au", "relative_intensity": null, "raman_active": false, "kinetic_energy": "O 81%, Ca 17%", "motion": "turns SO₃ groups"}, {"frequency_cm-1": 246, "symmetry": "Ag", "relative_intensity": null, "raman_active": true, "kinetic_energy": "O 69%, Ca 28%"}, {"frequency_cm-1": 259, "symmetry": "B2g", "relative_intensity": null, "raman_active": true, "kinetic_energy": "O 59%, Ca 26%"}, {"frequency_cm-1": 260, "symmetry": "B1g", "relative_intensity": null, "raman_active": true, "kinetic_energy": "Ca 49%, O 47%"}, {"frequency_cm-1": 261, "symmetry": "B1u (∥ c)", "relative_intensity": 1, "raman_active": false, "kinetic_energy": "O 50%, Ca 46%"}, {"frequency_cm-1": 263, "symmetry": "B2u (∥ b)", "relative_intensity": 3, "raman_active": false, "kinetic_energy": "O 68%, Ca 17%"}, {"frequency_cm-1": 263, "symmetry": "B3g", "relative_intensity": null, "raman_active": true, "kinetic_energy": "Ca 67%, O 28%"}, {"frequency_cm-1": 267, "symmetry": "B1g", "relative_intensity": null, "raman_active": true, "kinetic_energy": "Ca 49%, O 41%"}, {"frequency_cm-1": 267, "symmetry": "B3u (∥ a)", "relative_intensity": 0, "raman_active": false, "kinetic_energy": "Ca 47%, O 43%"}, {"frequency_cm-1": 268, "symmetry": "Ag", "relative_intensity": null, "raman_active": true, "kinetic_energy": "Ca 55%, O 37%"}, {"frequency_cm-1": 270, "symmetry": "B1u (∥ c)", "relative_intensity": 0, "raman_active": false, "kinetic_energy": "Ca 52%, O 42%"}, {"frequency_cm-1": 273, "symmetry": "B2g", "relative_intensity": null, "raman_active": true, "kinetic_energy": "O 63%, S 18%, Ca 18%"}, {"frequency_cm-1": 280, "symmetry": "Au", "relative_intensity": null, "raman_active": false, "kinetic_energy": "Ca 61%, O 32%"}, {"frequency_cm-1": 281, "symmetry": "B3g", "relative_intensity": null, "raman_active": true, "kinetic_energy": "Ca 54%, O 40%"}, {"frequency_cm-1": 283, "symmetry": "B3u (∥ a)", "relative_intensity": 27, "raman_active": false, "kinetic_energy": "Ca 48%, O 41%"}, {"frequency_cm-1": 285, "symmetry": "B2u (∥ b)", "relative_intensity": 19, "raman_active": false, "kinetic_energy": "Ca 63%, O 30%"}, {"frequency_cm-1": 310, "symmetry": "Ag", "relative_intensity": null, "raman_active": true, "kinetic_energy": "O 57%, Ca 36%"}, {"frequency_cm-1": 311, "symmetry": "B2u (∥ b)", "relative_intensity": 1, "raman_active": false, "kinetic_energy": "Ca 48%, O 44%"}, {"frequency_cm-1": 314, "symmetry": "B2g", "relative_intensity": null, "raman_active": true, "kinetic_energy": "O 50%, Ca 41%"}, {"frequency_cm-1": 326, "symmetry": "Au", "relative_intensity": null, "raman_active": false, "kinetic_energy": "O 53%, Ca 41%"}, {"frequency_cm-1": 475, "symmetry": "B3u (∥ a)", "relative_intensity": 6, "raman_active": false, "kinetic_energy": "O 66%, H 23%", "motion": "bends SO₃ groups"}, {"frequency_cm-1": 476, "symmetry": "B1g", "relative_intensity": null, "raman_active": true, "kinetic_energy": "O 61%, H 26%", "motion": "bends SO₃ groups"}, {"frequency_cm-1": 481, "symmetry": "B3g", "relative_intensity": null, "raman_active": true, "kinetic_energy": "O 72%", "motion": "bends SO₃ groups"}, {"frequency_cm-1": 483, "symmetry": "B2u (∥ b)", "relative_intensity": 2, "raman_active": false, "kinetic_energy": "O 85%", "motion": "bends SO₃ groups"}, {"frequency_cm-1": 483, "symmetry": "B1u (∥ c)", "relative_intensity": 0, "raman_active": false, "kinetic_energy": "O 70%, S 16%", "motion": "bends SO₃ groups"}, {"frequency_cm-1": 487, "symmetry": "Au", "relative_intensity": null, "raman_active": false, "kinetic_energy": "O 82%, S 16%", "motion": "bends SO₃ groups"}, {"frequency_cm-1": 488, "symmetry": "Ag", "relative_intensity": null, "raman_active": true, "kinetic_energy": "O 82%, S 16%", "motion": "bends SO₃ groups"}, {"frequency_cm-1": 492, "symmetry": "B1u (∥ c)", "relative_intensity": 3, "raman_active": false, "kinetic_energy": "O 51%, H 40%"}, {"frequency_cm-1": 496, "symmetry": "B2g", "relative_intensity": null, "raman_active": true, "kinetic_energy": "O 88%", "motion": "bends SO₃ groups"}, {"frequency_cm-1": 500, "symmetry": "B3g", "relative_intensity": null, "raman_active": true, "kinetic_energy": "O 46%, H 45%"}, {"frequency_cm-1": 508, "symmetry": "B3u (∥ a)", "relative_intensity": 0, "raman_active": false, "kinetic_energy": "O 69%, H 17%", "motion": "bends SO₃ groups"}, {"frequency_cm-1": 520, "symmetry": "B1g", "relative_intensity": null, "raman_active": true, "kinetic_energy": "O 48%, H 42%"}, {"frequency_cm-1": 520, "symmetry": "Ag", "relative_intensity": null, "raman_active": true, "kinetic_energy": "O 83%, S 15%", "motion": "bends SO₃ groups"}, {"frequency_cm-1": 523, "symmetry": "B3g", "relative_intensity": null, "raman_active": true, "kinetic_energy": "O 56%, H 32%", "motion": "bends SO₃ groups"}, {"frequency_cm-1": 525, "symmetry": "B2g", "relative_intensity": null, "raman_active": true, "kinetic_energy": "O 84%", "motion": "bends SO₃ groups"}, {"frequency_cm-1": 526, "symmetry": "B2u (∥ b)", "relative_intensity": 0, "raman_active": false, "kinetic_energy": "O 85%", "motion": "bends SO₃ groups"}, {"frequency_cm-1": 527, "symmetry": "B1u (∥ c)", "relative_intensity": 0, "raman_active": false, "kinetic_energy": "O 52%, H 37%", "motion": "bends SO₃ groups"}, {"frequency_cm-1": 531, "symmetry": "B3u (∥ a)", "relative_intensity": 0, "raman_active": false, "kinetic_energy": "H 52%, O 39%", "motion": "turns H₂O groups"}, {"frequency_cm-1": 536, "symmetry": "B1g", "relative_intensity": null, "raman_active": true, "kinetic_energy": "O 64%, H 23%", "motion": "bends SO₃ groups"}, {"frequency_cm-1": 538, "symmetry": "Au", "relative_intensity": null, "raman_active": false, "kinetic_energy": "O 85%", "motion": "bends SO₃ groups"}, {"frequency_cm-1": 642, "symmetry": "B2u (∥ b)", "relative_intensity": 13, "raman_active": false, "kinetic_energy": "O 60%, S 37%", "motion": "bends SO₃ groups"}, {"frequency_cm-1": 643, "symmetry": "Ag", "relative_intensity": null, "raman_active": true, "kinetic_energy": "O 62%, S 38%", "motion": "bends SO₃ groups"}, {"frequency_cm-1": 647, "symmetry": "B3g", "relative_intensity": null, "raman_active": true, "kinetic_energy": "O 60%, S 35%", "motion": "bends SO₃ groups"}, {"frequency_cm-1": 647, "symmetry": "B1u (∥ c)", "relative_intensity": 0, "raman_active": false, "kinetic_energy": "O 60%, S 36%", "motion": "bends SO₃ groups"}, {"frequency_cm-1": 651, "symmetry": "B1g", "relative_intensity": null, "raman_active": true, "kinetic_energy": "O 64%, S 35%", "motion": "bends SO₃ groups"}, {"frequency_cm-1": 652, "symmetry": "Au", "relative_intensity": null, "raman_active": false, "kinetic_energy": "O 64%, S 35%", "motion": "bends SO₃ groups"}, {"frequency_cm-1": 653, "symmetry": "B3u (∥ a)", "relative_intensity": 2, "raman_active": false, "kinetic_energy": "O 66%, S 33%", "motion": "bends SO₃ groups"}, {"frequency_cm-1": 656, "symmetry": "B2g", "relative_intensity": null, "raman_active": true, "kinetic_energy": "O 66%, S 33%", "motion": "bends SO₃ groups"}, {"frequency_cm-1": 672, "symmetry": "Ag", "relative_intensity": null, "raman_active": true, "kinetic_energy": "H 97%", "motion": "turns H₂O groups"}, {"frequency_cm-1": 676, "symmetry": "Au", "relative_intensity": null, "raman_active": false, "kinetic_energy": "H 97%", "motion": "turns H₂O groups"}, {"frequency_cm-1": 679, "symmetry": "B2u (∥ b)", "relative_intensity": 0, "raman_active": false, "kinetic_energy": "H 97%", "motion": "turns H₂O groups"}, {"frequency_cm-1": 681, "symmetry": "B2g", "relative_intensity": null, "raman_active": true, "kinetic_energy": "H 98%", "motion": "turns H₂O groups"}, {"frequency_cm-1": 763, "symmetry": "B3g", "relative_intensity": null, "raman_active": true, "kinetic_energy": "H 90%", "motion": "turns H₂O groups"}, {"frequency_cm-1": 769, "symmetry": "B3u (∥ a)", "relative_intensity": 10, "raman_active": false, "kinetic_energy": "H 91%", "motion": "turns H₂O groups"}, {"frequency_cm-1": 773, "symmetry": "B1g", "relative_intensity": null, "raman_active": true, "kinetic_energy": "H 91%", "motion": "turns H₂O groups"}, {"frequency_cm-1": 774, "symmetry": "B1u (∥ c)", "relative_intensity": 4, "raman_active": false, "kinetic_energy": "H 89%", "motion": "turns H₂O groups"}, {"frequency_cm-1": 928, "symmetry": "B3u (∥ a)", "relative_intensity": 81, "raman_active": false, "kinetic_energy": "O 61%, S 39%", "motion": "stretches S–O antisymmetrically"}, {"frequency_cm-1": 933, "symmetry": "B2u (∥ b)", "relative_intensity": 28, "raman_active": false, "kinetic_energy": "O 61%, S 39%", "motion": "stretches S–O antisymmetrically"}, {"frequency_cm-1": 943, "symmetry": "Au", "relative_intensity": null, "raman_active": false, "kinetic_energy": "O 63%, S 37%", "motion": "stretches S–O antisymmetrically"}, {"frequency_cm-1": 949, "symmetry": "B3g", "relative_intensity": null, "raman_active": true, "kinetic_energy": "O 63%, S 37%", "motion": "stretches S–O antisymmetrically"}, {"frequency_cm-1": 950, "symmetry": "Au", "relative_intensity": null, "raman_active": false, "kinetic_energy": "O 60%, S 39%", "motion": "stretches S–O antisymmetrically"}, {"frequency_cm-1": 951, "symmetry": "B1g", "relative_intensity": null, "raman_active": true, "kinetic_energy": "O 60%, S 40%", "motion": "stretches S–O antisymmetrically"}, {"frequency_cm-1": 952, "symmetry": "B1u (∥ c)", "relative_intensity": 82, "raman_active": false, "kinetic_energy": "O 62%, S 37%", "motion": "stretches S–O antisymmetrically"}, {"frequency_cm-1": 957, "symmetry": "Ag", "relative_intensity": null, "raman_active": true, "kinetic_energy": "O 60%, S 39%", "motion": "stretches S–O antisymmetrically"}, {"frequency_cm-1": 966, "symmetry": "Ag", "relative_intensity": null, "raman_active": true, "kinetic_energy": "O 63%, S 36%", "motion": "stretches S–O antisymmetrically"}, {"frequency_cm-1": 971, "symmetry": "B1u (∥ c)", "relative_intensity": 41, "raman_active": false, "kinetic_energy": "O 67%, S 31%", "motion": "stretches S–O"}, {"frequency_cm-1": 972, "symmetry": "B3u (∥ a)", "relative_intensity": 6, "raman_active": false, "kinetic_energy": "O 68%, S 31%", "motion": "stretches S–O"}, {"frequency_cm-1": 975, "symmetry": "B1g", "relative_intensity": null, "raman_active": true, "kinetic_energy": "O 65%, S 34%", "motion": "stretches S–O antisymmetrically"}, {"frequency_cm-1": 976, "symmetry": "B2g", "relative_intensity": null, "raman_active": true, "kinetic_energy": "O 63%, S 37%", "motion": "stretches S–O antisymmetrically"}, {"frequency_cm-1": 979, "symmetry": "B2u (∥ b)", "relative_intensity": 21, "raman_active": false, "kinetic_energy": "O 76%, S 24%", "motion": "stretches S–O symmetrically"}, {"frequency_cm-1": 981, "symmetry": "B2g", "relative_intensity": null, "raman_active": true, "kinetic_energy": "O 71%, S 29%", "motion": "stretches S–O"}, {"frequency_cm-1": 983, "symmetry": "B3g", "relative_intensity": null, "raman_active": true, "kinetic_energy": "O 76%, S 23%", "motion": "stretches S–O symmetrically"}, {"frequency_cm-1": 986, "symmetry": "B3u (∥ a)", "relative_intensity": 8, "raman_active": false, "kinetic_energy": "O 70%, S 30%", "motion": "stretches S–O"}, {"frequency_cm-1": 995, "symmetry": "B1g", "relative_intensity": null, "raman_active": true, "kinetic_energy": "O 74%, S 25%", "motion": "stretches S–O"}, {"frequency_cm-1": 998, "symmetry": "Au", "relative_intensity": null, "raman_active": false, "kinetic_energy": "O 74%, S 25%", "motion": "stretches S–O"}, {"frequency_cm-1": 1001, "symmetry": "Ag", "relative_intensity": null, "raman_active": true, "kinetic_energy": "O 76%, S 24%", "motion": "stretches S–O symmetrically"}, {"frequency_cm-1": 1008, "symmetry": "B1u (∥ c)", "relative_intensity": 0, "raman_active": false, "kinetic_energy": "O 69%, S 29%", "motion": "stretches S–O"}, {"frequency_cm-1": 1018, "symmetry": "B2g", "relative_intensity": null, "raman_active": true, "kinetic_energy": "O 67%, S 32%", "motion": "stretches S–O"}, {"frequency_cm-1": 1063, "symmetry": "B2u (∥ b)", "relative_intensity": 2, "raman_active": false, "kinetic_energy": "O 63%, S 36%", "motion": "stretches S–O antisymmetrically"}, {"frequency_cm-1": 1064, "symmetry": "B3g", "relative_intensity": null, "raman_active": true, "kinetic_energy": "O 62%, S 36%", "motion": "stretches S–O antisymmetrically"}, {"frequency_cm-1": 1640, "symmetry": "Ag", "relative_intensity": null, "raman_active": true, "kinetic_energy": "H 93%", "motion": "bends H₂O groups"}, {"frequency_cm-1": 1641, "symmetry": "B2u (∥ b)", "relative_intensity": 22, "raman_active": false, "kinetic_energy": "H 93%", "motion": "bends H₂O groups"}, {"frequency_cm-1": 1644, "symmetry": "B2g", "relative_intensity": null, "raman_active": true, "kinetic_energy": "H 93%", "motion": "bends H₂O groups"}, {"frequency_cm-1": 1646, "symmetry": "Au", "relative_intensity": null, "raman_active": false, "kinetic_energy": "H 93%", "motion": "bends H₂O groups"}, {"frequency_cm-1": 3414, "symmetry": "Ag", "relative_intensity": null, "raman_active": true, "kinetic_energy": "H 96%", "motion": "stretches O–H symmetrically"}, {"frequency_cm-1": 3414, "symmetry": "B3u (∥ a)", "relative_intensity": 42, "raman_active": false, "kinetic_energy": "H 92%", "motion": "stretches O–H antisymmetrically"}, {"frequency_cm-1": 3415, "symmetry": "B2g", "relative_intensity": null, "raman_active": true, "kinetic_energy": "H 96%", "motion": "stretches O–H symmetrically"}, {"frequency_cm-1": 3417, "symmetry": "B2u (∥ b)", "relative_intensity": 100, "raman_active": false, "kinetic_energy": "H 96%", "motion": "stretches O–H symmetrically"}, {"frequency_cm-1": 3418, "symmetry": "B1g", "relative_intensity": null, "raman_active": true, "kinetic_energy": "H 92%", "motion": "stretches O–H antisymmetrically"}, {"frequency_cm-1": 3418, "symmetry": "Au", "relative_intensity": null, "raman_active": false, "kinetic_energy": "H 96%", "motion": "stretches O–H symmetrically"}, {"frequency_cm-1": 3424, "symmetry": "B1u (∥ c)", "relative_intensity": 40, "raman_active": false, "kinetic_energy": "H 92%", "motion": "stretches O–H antisymmetrically"}, {"frequency_cm-1": 3425, "symmetry": "B3g", "relative_intensity": null, "raman_active": true, "kinetic_energy": "H 92%", "motion": "stretches O–H antisymmetrically"}]}, "ground_state": {"method": "r²SCAN", "program": "dft", "energy_above_hull_meV_per_atom": 62, "magnetic_order": "none"}, "notes_on_the_results": {"notes": ["The second strongest line, at 952 cm⁻¹, is 82% as strong as the strongest, so a small error could make them change places.", "The Born charges, as means over directions and each element's atoms, are 2.51 for Ca, 0.60 for H, 2.34 for S and −1.56 for O. A line's dipole needn't follow from the mean Born charges, since their principal values run from 0.30 to 1.16 for H, from 1.36 to 2.92 for S and from −2.83 to −0.81 for O."]}, "run_times": {"this_property": ["r²SCAN DFPT Γ-point phonons, permittivity and Born charges with their ground state (52 atoms, 16 k-points, further k-points of its own for the field's response): 4.0 min on 16 vCPUs (Intel Xeon)."]}}